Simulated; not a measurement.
{"material": "amorphous SiO₂/largely crystalline HfO₂ with an oxide layer of 50% Eu and 50% La", "family": "dipole layers between amorphous silica and largely crystalline hafnia", "design": {"dopant": "La", "codopant": "Eu", "share": 50}, "added_cations_1e14_per_cm2": {"Eu": 3.63, "La": 3.63}, "method": "Learned potentials made this structure. NEP89 quenched the two films, and PET-MAD relaxed them, and then, with every mass set to 25 u, melted the middle of the stack at 5000 K, held it at 3200 K for 4.5 ps, cooled it to 1400 K in 9 ps and then to 100 K, and relaxed it. r²SCAN in VASP at 420 eV (PAW, Γ point, dipole correction) then relaxed it for up to 12 steps, towards 0.12 eV/Å. Atoms tagged 0 stayed where the potentials put them, and those tagged 2 moved as one body. A threshold shift is the vacuum step of a blank, which is the same stack with a layer of HfO₂, less this stack's. The learned potential is poor for open 4f shells, so it melted Y in place of Eu, and only the DFT relaxation tells the two apart. There Eu is trivalent, with its 4f electrons held in the core, so their levels are left out of the gap. Our DFT code has no PAW file of Eu, Gd or Yb with 4f in the core, so VASP calculated these cells. The undoped ones are our DFT code's.", "check_against_measurements": "This method missed its check: for six elements, differences between mean shifts were 0.32 V off, where 0.25 was allowed and predicting no change gives 0.44. That supports a large change's direction, and not its size. The other quantities are unchecked. No measured shift was compared for Eu.", "limits": "There is no silicon channel, gate metal or fixed charge, and the layer was put at the interface by hand. The potentials have no explicit long-range electrostatics. PET-MAD's energies favour large dipoles more than r²SCAN's do, so it probably exaggerates differences between layers. The slab's free faces can set its gap. The melt's height is fixed by an assumed volume for each oxide, which the added thickness mostly repeats.", "note": "This is one small glass. Its step scatters from glass to glass by 0.6 to 1.2 V, depending on the layer, so only the mean of many is a prediction. A state's shares are of its weight inside VASP's PAW spheres, and another division would give other shares.", "zero_of_the_shifts": "The blank only adds HfO₂ to HfO₂, which should shift nothing, yet its vacuum step lies 0.26 ± 0.05 V from that of the stack with no layer, for an unknown cause. So the zero of these shifts is unsure by about that much, and those from the blank were mostly more negative than the measured ones.", "threshold_shift_of_all_cells_V": {"mean": -0.536, "standard_error": 0.068, "cells": 127, "mean_from_the_stack_with_no_layer": -0.275}, "r2SCAN": {"vacuum_step_hafnia_less_silica_eV": -0.559, "slab_gap_eV": 3.861, "highest_filled_state_shares": {"Si": 0.0, "O": 0.88, "Hf": 0.02, "Eu": 0.04, "La": 0.06}, "lowest_empty_state_shares": {"Si": 0.0, "O": 0.15, "Hf": 0.85, "Eu": 0.0, "La": 0.0}, "threshold_shift_V": -0.814, "largest_force_left_eV_per_angstrom": 0.1, "dopants": {"Eu": {"effective_coordination_number": 5.39, "oxygen_bond_angstrom": 2.304, "share_of_its_oxygens_on_Si": 0.3, "share_of_its_oxygens_on_Hf": 0.65}, "La": {"effective_coordination_number": 4.58, "oxygen_bond_angstrom": 2.354, "share_of_its_oxygens_on_Si": 0.44, "share_of_its_oxygens_on_Hf": 0.56}}, "Si_O_Si_bridges": 41, "oxygens_on_one_Si": 13, "O_O_bonds": 0}, "structure_from_the_learned_potentials": {"cell_angstrom": [10.5, 10.5, 29.0], "elements": "Si Si Si O Si O Si O O O O Si Si Si Si O O Si O Si Si O O Si O Si O O Si O O Si O Si O Si Si O Si Si Si O O O O O O O O Si O O O O Si O O O O O O O O O O O O O O O O O O Hf Hf O O O O O O O O O Hf O O O O O O O O Hf O O O Hf O Hf O O Hf O Hf Hf Hf O O O Hf O O Hf Hf O O Hf O O Hf Hf O O O Hf Hf O O Hf Hf O Hf O O O O Hf Hf O O Hf O O Eu La O O La Eu O Eu O La O O La O O O O Eu O O", "tags": "10111100011101110101110110100110100001000111000001010100100100000101011121111211211122212221211122121122112222222211222211212111121121211212122111111111111111111111", "positions_angstrom": [[4.724, 5.586, 13.911], [4.583, 10.281, 6.047], [3.088, 5.376, 11.038], [0.693, 0.537, 11.182], [0.142, 7.237, 17.25], [8.393, 4.136, 9.996], [7.96, 3.932, 8.433], [3.571, 0.845, 5.289], [2.392, 4.998, 7.551], [4.404, 1.711, 20.276], [5.896, 6.706, 9.697], [5.931, 5.693, 10.966], [2.43, 1.911, 5.806], [3.318, 0.092, 13.466], [4.708, 2.988, 10.395], [2.935, 0.879, 9.845], [4.439, 0.126, 7.65], [0.598, 5.448, 12.968], [9.932, 1.533, 7.305], [8.704, 5.329, 11.054], [9.842, 10.233, 10.664], [1.842, 5.726, 11.93], [4.771, 2.489, 8.828], [2.318, 0.527, 11.298], [5.786, 4.196, 10.447], [3.667, 1.329, 8.452], [3.143, 6.262, 9.689], [2.744, 3.464, 5.378], [8.448, 7.494, 6.604], [9.014, 9.736, 11.912], [2.434, 1.379, 12.757], [3.612, 7.319, 6.334], [7.287, 5.715, 11.838], [7.721, 10.218, 5.865], [0.664, 5.128, 5.685], [2.115, 6.365, 8.383], [6.062, 6.389, 8.073], [5.068, 1.9, 11.467], [2.249, 4.91, 5.926], [8.604, 1.15, 8.159], [9.87, 1.815, 5.702], [3.286, 3.805, 10.728], [10.485, 8.941, 9.883], [9.028, 6.748, 10.346], [9.361, 3.34, 5.364], [0.924, 1.578, 5.237], [7.606, 2.42, 7.974], [9.434, 7.773, 7.882], [8.337, 8.736, 5.563], [10.021, 7.508, 9.33], [4.711, 6.505, 7.212], [4.736, 0.506, 14.079], [7.852, 10.403, 7.478], [1.007, 4.232, 13.933], [9.651, 4.77, 6.108], [9.295, 4.494, 7.68], [0.709, 6.45, 9.11], [6.132, 10.405, 5.52], [3.072, 6.178, 5.278], [0.805, 8.528, 16.537], [4.128, 8.732, 5.748], [7.008, 7.414, 7.298], [8.808, 6.131, 5.773], [6.715, 4.896, 8.062], [2.352, 7.602, 7.344], [8.043, 8.768, 15.387], [8.712, 0.802, 5.122], [3.131, 9.772, 12.008], [2.51, 1.845, 7.433], [9.036, 0.741, 9.658], [5.36, 4.162, 14.219], [9.852, 4.821, 12.051], [8.486, 1.77, 23.805], [2.327, 7.079, 19.854], [0.03, 10.471, 19.549], [5.548, 0.048, 18.569], [2.06, 5.023, 19.817], [8.455, 3.521, 21.85], [2.191, 2.283, 19.319], [7.231, 1.788, 20.252], [0.801, 8.756, 23.878], [4.46, 8.701, 20.223], [7.645, 5.372, 15.742], [9.652, 5.073, 20.18], [4.61, 5.258, 22.334], [8.489, 8.763, 23.814], [8.453, 0.01, 21.858], [3.755, 3.893, 17.391], [5.73, 3.512, 22.038], [3.24, 1.763, 23.816], [8.458, 7.02, 21.849], [5.791, 3.577, 18.901], [0.485, 7.015, 22.049], [7.564, 3.66, 19.819], [9.011, 6.968, 17.528], [4.508, 5.47, 20.24], [3.241, 8.754, 23.805], [7.199, 7.012, 23.431], [8.593, 10.471, 18.669], [9.866, 5.267, 22.336], [9.576, 3.081, 15.505], [1.821, 9.404, 19.708], [7.194, 3.516, 23.431], [3.206, 6.992, 21.856], [5.54, 6.953, 19.286], [3.595, 10.495, 19.507], [9.866, 8.762, 22.347], [3.2, 0.015, 21.86], [3.201, 3.503, 21.851], [3.239, 5.25, 23.811], [9.866, 1.764, 22.343], [0.799, 1.764, 23.873], [0.796, 5.264, 23.868], [7.197, 0.014, 23.439], [6.828, 7.3, 15.849], [6.479, 1.93, 16.003], [0.478, 3.514, 22.052], [1.95, 0.01, 23.448], [6.05, 8.76, 23.862], [0.479, 0.011, 22.065], [0.683, 3.548, 19.588], [9.33, 4.651, 16.588], [6.045, 5.263, 23.86], [3.316, 5.736, 14.687], [8.486, 5.271, 23.801], [8.798, 6.991, 19.667], [1.486, 0.236, 16.21], [0.548, 5.948, 16.332], [5.313, 8.686, 16.204], [1.949, 7.006, 23.441], [7.048, 10.402, 19.864], [9.716, 8.74, 20.3], [4.609, 1.764, 22.34], [7.122, 8.247, 19.584], [6.047, 1.769, 23.863], [10.108, 1.838, 20.248], [5.838, 6.353, 17.403], [4.617, 8.758, 22.338], [3.815, 3.583, 19.451], [5.725, 0.013, 22.054], [0.322, 0.679, 17.73], [1.95, 3.51, 23.439], [5.731, 7.008, 22.04], [3.478, 7.183, 18.323], [5.972, 4.037, 16.772], [9.703, 8.842, 13.884], [4.535, 5.827, 11.996], [0.446, 3.816, 17.69], [3.282, 7.711, 16.056], [0.069, 2.196, 13.7], [7.167, 5.727, 19.761], [2.037, 4.055, 16.025], [1.955, 1.982, 15.487], [8.683, 1.174, 16.613], [8.547, 1.913, 13.204], [8.227, 3.563, 17.903], [6.438, 2.168, 13.346], [10.326, 0.346, 14.987], [3.146, 10.425, 17.445], [0.577, 7.088, 18.821], [2.575, 9.719, 14.643], [5.059, 0.284, 16.385], [0.15, 6.826, 13.594], [5.639, 6.855, 14.259]]}, "structure_after_r2SCAN": {"cell_angstrom": [10.5, 10.5, 29.0], "elements": "Si Si Si O Si O Si O O O O Si Si Si Si O O Si O Si Si O O Si O Si O O Si O O Si O Si O Si Si O Si Si Si O O O O O O O O Si O O O O Si O O O O O O O O O O O O O O O O O O Hf Hf O O O O O O O O O Hf O O O O O O O O Hf O O O Hf O Hf O O Hf O Hf Hf Hf O O O Hf O O Hf Hf O O Hf O O Hf Hf O O O Hf Hf O O Hf Hf O Hf O O O O Hf Hf O O Hf O O Eu La O O La Eu O Eu O La O O La O O O O Eu O O", "tags": "10111100011101110101110110100110100001000111000001010100100100000101011121111211211122212221211122121122112222222211222211212111121121211212122111111111111111111111", "positions_angstrom": [[4.698, 5.734, 13.83], [4.583, 10.281, 6.047], [3.09, 5.456, 11.001], [0.661, 0.548, 11.171], [0.02, 7.462, 17.148], [8.378, 4.134, 9.996], [7.96, 3.932, 8.433], [3.571, 0.845, 5.289], [2.392, 4.998, 7.551], [4.244, 1.963, 20.158], [5.908, 6.738, 9.679], [5.926, 5.741, 10.955], [2.43, 1.911, 5.806], [3.319, 0.169, 13.401], [4.68, 3.036, 10.38], [2.892, 0.869, 9.804], [4.439, 0.126, 7.65], [0.596, 5.573, 12.882], [9.932, 1.533, 7.305], [8.692, 5.348, 11.034], [9.831, 10.223, 10.636], [1.821, 5.856, 11.826], [4.771, 2.489, 8.828], [2.288, 0.536, 11.259], [5.764, 4.237, 10.456], [3.667, 1.329, 8.452], [3.177, 6.32, 9.642], [2.744, 3.464, 5.378], [8.448, 7.494, 6.604], [8.969, 9.698, 11.84], [2.431, 1.438, 12.671], [3.612, 7.319, 6.334], [7.285, 5.746, 11.818], [7.721, 10.218, 5.865], [0.664, 5.128, 5.685], [2.115, 6.365, 8.383], [6.062, 6.389, 8.073], [5.008, 1.926, 11.431], [2.249, 4.91, 5.926], [8.604, 1.15, 8.159], [9.87, 1.815, 5.702], [3.271, 3.879, 10.697], [10.511, 8.951, 9.85], [9.009, 6.753, 10.302], [9.361, 3.34, 5.364], [0.924, 1.578, 5.237], [7.606, 2.42, 7.974], [9.434, 7.773, 7.882], [8.337, 8.736, 5.563], [10.031, 7.513, 9.324], [4.711, 6.505, 7.212], [4.748, 0.578, 13.966], [7.852, 10.403, 7.478], [1.064, 4.374, 13.825], [9.651, 4.77, 6.108], [9.295, 4.494, 7.68], [0.708, 6.44, 9.104], [6.132, 10.405, 5.52], [3.072, 6.178, 5.278], [0.704, 8.731, 16.397], [4.128, 8.732, 5.748], [7.008, 7.414, 7.298], [8.808, 6.131, 5.773], [6.715, 4.896, 8.062], [2.352, 7.602, 7.344], [7.926, 9.054, 15.33], [8.712, 0.802, 5.122], [3.1, 9.794, 11.978], [2.51, 1.845, 7.433], [9.034, 0.75, 9.649], [5.35, 4.313, 14.093], [9.864, 4.843, 12.005], [8.31, 2.02, 23.666], [2.232, 7.338, 19.721], [-0.104, 10.72, 19.409], [5.416, 0.237, 18.556], [1.931, 5.288, 19.703], [8.28, 3.771, 21.711], [2.057, 2.568, 19.177], [7.091, 2.038, 20.134], [0.625, 9.006, 23.739], [4.226, 8.866, 20.1], [7.608, 5.642, 15.59], [9.502, 5.33, 20.06], [4.434, 5.508, 22.196], [8.313, 9.012, 23.675], [8.277, 0.259, 21.719], [3.674, 4.105, 17.306], [5.554, 3.762, 21.899], [3.064, 2.013, 23.678], [8.283, 7.27, 21.71], [5.668, 3.833, 18.839], [0.31, 7.265, 21.91], [7.445, 3.902, 19.682], [8.876, 7.259, 17.422], [4.357, 5.728, 20.118], [3.065, 9.003, 23.666], [7.024, 7.261, 23.292], [8.472, 10.744, 18.506], [9.69, 5.516, 22.197], [9.594, 3.313, 15.376], [1.666, 9.665, 19.584], [7.018, 3.766, 23.292], [3.031, 7.242, 21.718], [5.414, 7.18, 19.165], [3.469, 10.724, 19.426], [9.69, 9.011, 22.209], [3.024, 0.265, 21.721], [3.025, 3.753, 21.712], [3.063, 5.499, 23.672], [9.69, 2.014, 22.204], [0.623, 2.014, 23.734], [0.62, 5.514, 23.73], [7.021, 0.263, 23.3], [6.771, 7.525, 15.788], [6.437, 2.104, 15.855], [0.302, 3.764, 21.913], [1.775, 0.26, 23.309], [5.874, 9.009, 23.723], [0.303, 0.261, 21.926], [0.575, 3.811, 19.529], [9.232, 4.852, 16.464], [5.869, 5.512, 23.721], [3.277, 5.865, 14.579], [8.31, 5.52, 23.663], [8.641, 7.244, 19.552], [1.428, 0.378, 16.139], [0.394, 6.169, 16.221], [5.215, 8.837, 16.136], [1.773, 7.256, 23.303], [6.991, 10.653, 19.76], [9.536, 9.01, 20.165], [4.433, 2.013, 22.202], [6.962, 8.49, 19.451], [5.871, 2.019, 23.725], [9.98, 2.08, 20.124], [5.773, 6.565, 17.297], [4.441, 9.007, 22.199], [3.693, 3.831, 19.342], [5.549, 0.263, 21.915], [0.229, 0.895, 17.594], [1.774, 3.76, 23.3], [5.556, 7.258, 21.901], [3.363, 7.364, 18.172], [5.901, 4.245, 16.653], [9.633, 8.969, 13.873], [4.522, 5.929, 11.946], [0.268, 4.075, 17.65], [3.217, 7.814, 15.922], [0.075, 2.334, 13.528], [7.031, 5.971, 19.651], [1.901, 4.184, 15.989], [1.947, 2.091, 15.388], [8.622, 1.341, 16.388], [8.494, 1.906, 13.194], [8.066, 3.811, 17.748], [6.388, 2.262, 13.289], [10.324, 0.484, 14.857], [3.033, 10.645, 17.407], [0.467, 7.344, 18.71], [2.57, 9.861, 14.612], [4.968, 0.462, 16.328], [0.1, 6.957, 13.45], [5.583, 7.02, 14.195]]}, "run_times": ["melt and quench of 2 cells with the learned potential PET-MAD, 64 runs (164 atoms): 2,066 to 4,894 s each on 4 vCPUs (AMD EPYC, Intel Xeon).", "r²SCAN relaxation in VASP, 127 runs (164 atoms): 2,316 to 6,812 s each on 16 vCPUs (AMD EPYC, Intel Xeon).", "HSE06 single point in VASP, 4 runs (164 atoms): 1,960 to 2,099 s each on 16 vCPUs (AMD EPYC)."]}